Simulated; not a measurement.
{"formula": "Li8Ta2O9", "space_group": "P-1", "property": "point defect", "of": {"defect": "Li on Ta's site", "site": ["Ta", "2i", 0.1403, 0.1231, 0.8558]}, "method": {"name": "r²SCAN supercell at one k-point, searched from several starting structures in PBEsol, corrected for its size, and set against HSE06's band edges", "program": "VASP 6.6.1, with our DFT code for the band edges and the permittivity, and pydefect 0.10.1 for the correction", "known_error": "This sort of defect wasn't checked systematically, but donors' levels deeper than 0.1 eV were 0.4 eV from measured ones on average, and anion vacancies' 0.6 eV; formation energies were 0.5 eV off for Schottky and Frenkel pairs, nearly all in halides, and a like calculation of neutral oxygen vacancies was 0.8 eV off."}, "notes": ["The band edges are HSE06's, by our DFT code, 5.6 eV apart. Aligned by the mean electrostatic potential, HSE06's valence-band top lies 0.77 eV below r²SCAN's, and its conduction-band bottom 0.31 eV above r²SCAN's, whose gap is 4.49 eV with the supercell's settings. These values leave out spin–orbit coupling, which narrows the ground state's gap by 0.03 eV. Unless it is said below, a deep level stays put while those edges move, so its depth changes by that edge's shift.", "The remaining notes are on the crystal's structure and ground state.", "In a wide-gap oxide of Ti, V, Nb, Ta, Mo or W, the gap in r²SCAN is typically 0 to 15% below the measured edge of absorption, by our tests."], "caution": "Some of these results are doubtful; see the notes after them.", "values": {"stable_charges": null, "transition_levels": null, "formation_energy_with_fermi_level_at_valence_band_top_eV": null, "formation_energy_with_fermi_level_in_mid_gap_eV": null}, "structure": {"cell": {"a": 5.846, "b": 8.753, "c": 15.172, "alpha": 87.21, "beta": 79.21, "gamma": 70.63}, "sites": [["Li", "2i", 0.0259, 0.1259, 0.0415], ["Li", "2i", 0.0695, 0.6217, 0.4637], ["Li", "2i", 0.0909, 0.878, 0.7354], ["Li", "2i", 0.0976, 0.4095, 0.1404], ["Li", "2i", 0.1726, 0.6242, 0.237], ["Li", "2i", 0.1753, 0.8704, 0.5369], ["Li", "2i", 0.2061, 0.3729, 0.9603], ["Li", "2i", 0.242, 0.9095, 0.3479], ["Li", "2i", 0.287, 0.6269, 0.0493], ["Li", "2i", 0.2897, 0.3757, 0.764], ["Li", "2i", 0.3292, 0.1295, 0.4459], ["Li", "2i", 0.3716, 0.8388, 0.1587], ["Li", "2i", 0.4188, 0.379, 0.5219], ["Li", "2i", 0.4405, 0.877, 0.9794], ["Li", "2i", 0.4481, 0.1237, 0.2623], ["Li", "2i", 0.4727, 0.6602, 0.6468], ["Ta", "2i", 0.0077, 0.375, 0.3487], ["Ta", "2i", 0.1403, 0.1231, 0.8558], ["Ta", "2i", 0.2427, 0.129, 0.6391], ["Ta", "2i", 0.391, 0.6254, 0.8543], ["O", "2i", 0.0223, 0.355, 0.857], ["O", "2i", 0.0361, 0.1384, 0.5549], ["O", "2i", 0.0408, 0.874, 0.2524], ["O", "2i", 0.1021, 0.3766, 0.6591], ["O", "2i", 0.1005, 0.6351, 0.9401], ["O", "2i", 0.1304, 0.1434, 0.3433], ["O", "2i", 0.1459, 0.8889, 0.0632], ["O", "2i", 0.194, 0.6238, 0.7496], ["O", "2i", 0.205, 0.3852, 0.4359], ["O", "2i", 0.2641, 0.8733, 0.8414], ["O", "2i", 0.277, 0.6128, 0.5605], ["O", "2i", 0.3088, 0.3724, 0.247], ["O", "2i", 0.3413, 0.1117, 0.9426], ["O", "2i", 0.3591, 0.8968, 0.6425], ["O", "2i", 0.4217, 0.1255, 0.7501], ["O", "2i", 0.4231, 0.3627, 0.0569], ["O", "2i", 0.4753, 0.8556, 0.441], ["O", "2i", 0.4886, 0.6056, 0.1559]], "relaxed_in": "r²SCAN", "starting_structure": "a guess, made by putting other elements into another crystal's structure, and relaxing or resizing it with learned potentials"}, "ground_state": {"method": "r²SCAN", "program": "our DFT code", "energy_above_hull_meV_per_atom": 0, "magnetic_order": "none"}, "notes_on_the_results": {"notes": ["Charges from +2 to −4 were calculated, in a supercell of 152 atoms whose images lie 8.8 Å apart. There, at one mean-value k-point, away from Γ, VASP relaxed 26 defect structures with PBEsol, and then, with r²SCAN, the best at each charge that the defect held. A relaxation stops, often at its first step in the second functional, once it is predicted to gain under 4 meV more in the first or 8 meV in the second, and that gain is counted. One that runs out of steps may have up to 50 meV left. The size correction (after Kumagai and Oba) uses a static permittivity of 15.5 to 18.0 by axis. Of three sites it is on the one that is lowest at a charge of −4, by 0.05 and 0.15 eV in PBEsol. Its other charges were started only there, and on another site its levels may differ. Of the four sites that Ta has, only three were calculated.", "The defect's levels aren't settled, since at a charge of 0, −1 and −3 a run didn't finish or didn't settle.", "The study goes on without counting those runs of the defect, so none of the numbers below is settled. As the Fermi level rises through the gap, the defect's charge goes from +1 to 0, then −1, then −2, then −3, then −4. (+1/0) lies 1.14 eV above the valence-band top and 4.43 eV below the conduction-band bottom. (0/−1) lies 2.13 eV above the valence-band top and 3.44 eV below the conduction-band bottom. (−1/−2) lies 2.50 eV above the valence-band top and 3.06 eV below the conduction-band bottom. (−2/−3) lies 2.83 eV above the valence-band top and 2.73 eV below the conduction-band bottom. (−3/−4) lies 3.37 eV above the valence-band top and 2.20 eV below the conduction-band bottom.", "At a charge of −4, it has 6 O at 1.98 to 2.33 Å and 1 Li at 2.34 Å, where Ta had 6 O at 1.90 to 2.11 Å. At a charge of −3, with one unpaired electron and 77% of the atoms' spin on two O, it has 6 O at 1.98 to 2.24 Å, where Ta had 6 O at 1.90 to 2.11 Å. At a charge of −2, it has 5 O at 1.92 to 2.03 Å, where Ta had 6 O at 1.90 to 2.11 Å (of which 1 O is now 2.42 Å away), and lies 0.4 Å off the site, and one O atom has moved 0.8 Å off its site, and two O have formed a bond of 1.54 Å. At a charge of −1, with one unpaired electron and 82% of the atoms' spin on two O, it has 5 O at 1.84 to 2.21 Å, where Ta had 6 O at 1.90 to 2.11 Å (of which 1 O is now 2.26 Å away), and lies 0.5 Å off the site, and one O atom has moved 1.1 Å off its site, and two O have formed a bond of 1.46 Å. At a charge of 0, it has 4 O at 1.79 to 1.93 Å, where Ta had 6 O at 1.90 to 2.11 Å (of which 2 O are now 2.22 to 2.34 Å away), and lies 0.7 Å off the site, and one O atom has moved 1.4 Å off its site, and two O have formed a bond of 1.48 Å.", "Formation energy, not settled: 2.48 eV with the Fermi level in mid-gap (2.27 eV at the valence-band top and −8.02 eV at the conduction-band bottom), under the conditions of growth that favour the defect most, with chemical potentials, counted from the elements at 0 K, of −2.42 eV for Li and −10.21 eV for Ta, in equilibrium with O₂ gas at 1000 K and 1 bar and solid Li₂O from the Materials Project. Under the conditions that favour it least, it costs 8.52 eV more. Where the energy is below zero, the defect would form until it had moved the Fermi level.", "At a charge of −3 the defect can capture a hole from the valence-band top, which frees 2.83 eV. Its luminescence isn't settled, since its levels aren't, so these numbers are only for information. The atoms then move, by 4.8 amu^½ Å in mass-weighted distance, and give 1.80 eV to phonons, so the emission peaks at 1.03 eV. Of that relaxation, 0.37 eV is the correction for the cell's size, mostly for the ions' polarisation beyond it. The motion and its forces are only those within the cell. By the forces that set off that motion, the phonons' mean energy is 28 meV, and so the Huang–Rhys factor is 65. That makes the band 0.53 eV wide at half its height in the cold, and 0.75 eV at 300 K. The two states' parabolas cross 0.15 eV up, which is the classical barrier to capture without light. Any error in HSE06's gap passes into these energies.", "At a charge of 0, −1 and −3 at least one starting structure didn't settle, or rearranged the whole cell, and is left out. The spin isn't settled, since with two unpaired electrons the charge of −2 lies only about 0.08 eV higher than with none.", "Each charge's spin was chosen at a k-point that splits degenerate levels, and in PBEsol unless another came close there, so a higher one may be the true one. This Li has no valence electron left to give once the defect's charge is −4, so at −2 and 0 the further holes are on the host's atoms. Only the nearest neighbours are listed, so longer bonds may be left out."]}, "run_times": {"this_property": ["Our DFT code, r²SCAN single point (76 atoms, 16 k-points): 16 s on 16 vCPUs (AMD EPYC).", "Our DFT code, HSE06 single point with band energies (76 atoms, 12 k-points, bands at 6 k-points): 6.6 min on 32 vCPUs (AMD EPYC).", "Our DFT code, r²SCAN single point with band energies (76 atoms, 30 k-points, bands at 4 k-points): 20 s on 16 vCPUs (AMD EPYC).", "Our DFT code, r²SCAN DFPT Γ-point phonons, permittivity and Born charges with their ground state (76 atoms, 16 k-points, further k-points of its own for the field's response): 7.3 min on 16 vCPUs (AMD EPYC).", "pydefect, finite-size charge corrections, 30 runs: 2 to 4 s each on 4 vCPUs, summing to 95 s.", "Its runs, timed or not, include those on the perfect crystal, and any on an element, but not those behind its hull of competing phases."]}}